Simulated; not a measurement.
{"formula": "SbI3", "space_group": "R-3", "property": "surface energy and band edges", "of": {"face": "(1 0 -1 1)", "termination": "I, with I at 2.04 Å and Sb at 2.54 Å beneath it as cut"}, "method": {"name": "r²SCAN+rVV10 on a slab, with HSE06 for the band edges that are marked so", "program": "dft", "known_error": "In our tests on ten faces, ionisation energies were on average 0.4 eV off in HSE06 and 0.8 in r²SCAN, and up to 1.1 and 1.7 too low (MgO), and seven faces' affinities 0.3 and 0.4 eV off on average, and up to 0.9 and 1.2; the surface energy is untested."}, "notes": ["Layers, chains or molecules can stay where the learned potential left them, with forces under the limit, so the outer atoms' moves are unsure.", "The cut isn't flat, but goes round some atoms.", "The cut breaks 3.7 Sb–I (3.07 Å) bonds per nm², for the two new faces together.", "The slab is bare and stoichiometric. A learned potential (PET-OMat) chose its cut and starting positions, from which r²SCAN+rVV10 relaxed it, with its middle held. A reconstruction may have been missed.", "The remaining notes are on the crystal's structure and ground state.", "The gap of a halide in r²SCAN+rVV10 is typically 25 to 35% too narrow, by our tests.", "With spin–orbit coupling a gap in r²SCAN+rVV10 is usually too narrow, so it needn't be nearer the real one than the gap without."], "values": {"surface_energy_J_per_m2": 0.22, "ionisation_energy_eV": 6.21, "electron_affinity_eV": 3.96, "ionisation_energy_hse06_eV": 6.44, "electron_affinity_hse06_eV": 3.83, "gap_at_face_eV": 2.25, "tensile_surface_stress_averaged_over_directions_N_per_m": 0.0, "outer_atoms_move_out_from_slab_middle_A": {"I": 0.03}}, "structure": {"cell": {"a": 7.424, "c": 20.703}, "sites": [["Sb", "6c", 0, 0, 0.1683], ["I", "18f", 0.0058, 0.3366, 0.919]], "relaxed_in": "r²SCAN+rVV10", "starting_structure": "a measured one from the Crystallography Open Database", "slab": {"atoms": 32, "thickness_A": 24.6, "surface_cell": {"a": 7.42, "b": 8.12, "gamma": 117.2}}}, "ground_state": {"method": "r²SCAN+rVV10", "program": "dft", "energy_above_hull_meV_per_atom": 0, "magnetic_order": "none"}, "notes_on_the_results": {"notes": ["The values leave out spin–orbit coupling, which takes the crystal's gap from 2.25 to 1.84 eV, and can move both band edges.", "Another cut of this face gives 0.21 J/m²."]}, "run_times": {"this_property": ["The learned potential PET-OMat, first guess at the structure, which DFT may not use (8 atoms): 10 s on 4 vCPUs (AMD EPYC).", "The learned potential PET-OMat, screening and relaxations of candidate slabs, 3 runs (at most 128 atoms): from 29 s (1 face) to 2.2 min (14 faces) on 16 vCPUs, summing to 3.3 min.", "r²SCAN+rVV10 relaxation in a fixed cell, 10 runs (cell with vacuum): from 11 s (16 atoms, 9 k-points, 4 steps) to 72 s (40 atoms, 6 k-points, 9 steps) on 16 vCPUs (AMD EPYC), summing to 5.8 min.", "r²SCAN+rVV10 single point, 7 runs: from 12 s (16 atoms, 4 k-points, cell with vacuum) to 29 s (24 atoms, 4 k-points, cell with vacuum) on 4 vCPUs (AMD EPYC), summing to 2.4 min.", "r²SCAN+rVV10 single point, 11 runs (cell with vacuum): from 11 s (24 atoms, 4 k-points) to 33 s (40 atoms, 6 k-points) on 16 vCPUs (AMD EPYC), summing to 3.5 min.", "r²SCAN+rVV10 single point with band energies, 5 runs (cell with vacuum): from 17 s (24 atoms, 9 k-points, bands at 8 k-points) to 77 s (40 atoms, 6 k-points, bands at 17 k-points) on 16 vCPUs (AMD EPYC), summing to 4.1 min.", "r²SCAN+rVV10 single point with band energies, 2 runs (8 atoms, bands at 1 k-point): 7 s (3×3×3 k-mesh) and 8 s (25 k-points) on 4 vCPUs (AMD EPYC).", "HSE06 single point with band energies (8 atoms, 3×3×3 k-mesh, bands at 6 k-points): 26 s on 16 vCPUs (AMD EPYC).", "HSE06 single point, 5 runs (4 k-points, cell with vacuum): from 18 s (16 atoms) to 97 s (24 atoms) on 16 vCPUs (AMD EPYC), summing to 5.2 min.", "Together these used 6.1 vCPU-hours.", "These runs were for 5 cuts of its faces together."]}}